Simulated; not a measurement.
{"reaction": "[Ce(H₂PO₄)(H₂O)₈]³⁺ + e⁻ ⇌ [Ce(H₂PO₄)(H₂O)₇]²⁺ + H₂O", "what": "Reduction of Ce(IV) with 1 × phosphate, at a net charge of +3, to Ce(III), with no proton", "ligand": {"name": "phosphate", "as_a_neutral_molecule": "H₃PO₄", "SMILES_without_its_movable_protons,_and_with_its_donors_numbered": "[O-:1]P([O-:2])([O-:3])=[O:4]"}, "about": "An equilibrium in water at 25 °C and infinite dilution, of the sort that decides what wet etches, cleans and polishes dissolve and keep in solution. A complex here has one central atom, and is given in its lowest form found, with whatever number of bound waters that has. Ions and ligands are crossed to fill series, so many of these species would really precipitate, polymerise or react further, or form too slowly to be seen, and none of that is considered.", "series": ["Reduction of M(IV) with 1 × phosphate, at a net charge of +3, to M(III), with no proton", "Reduction of Ce(IV) with 1 × L, at a net charge of +3, to Ce(III), with no proton", "Reduction of Ce(IV) with n × phosphate, at a net charge of +4 − n, to Ce(III), with no proton", "Reduction of Ce(IV) with 1 × phosphate, at a net charge of q, to Ce(III), with no proton"], "method": {"solvent": "There are two models of the water, both inside a continuum. The fuller one gives each solute 12 explicit outer waters, beyond any that are bound to its centre. The other has no outer waters. The continuum has no hydrogen bonds, and hydrates small or highly charged ions too weakly, so without outer waters a reaction that neutralises charge is often too favourable by many powers of ten.", "structures": "The learned potential OrbMol-v2, with a cheap continuum and corrections from DFT, searched the number of bound waters, the donors, the protons' places, the shape and the conformation. The lowest forms were then relaxed in B3LYP-D4 by PySCF, in C-PCM water with SMD's radii, with def2-SVP on H to F, def2-TZVP on heavier atoms (less the main groups' f functions), and diffuse functions on N, chalcogens and halogens. They were ranked by their free energy in ωB97M-V, the main method, less 8 kJ/mol for each bound water, which is our estimate of its gain from outer waters. The lowest was given outer waters, as were any close second and any likely form with one or two more bound waters, which may last only among outer ones. The lowest of those was then taken, by that method and the potential's vibrations, or by DFT's own where those were in doubt. It's used in every method. The model with no outer waters uses the form from which that cluster was begun, which needn't be its own lowest. Except under its clusters, a species is described below as it is with no outer waters.", "outer_waters": "The learned potential searched about 250 arrangements of the outer waters on that form, and B3LYP-D4 relaxed the whole of the likeliest cluster in which the solute keeps its protons and ligands. Its vibrations are from one-sided differences of DFT's forces, less the potential's estimate of their anharmonic error. A solute X has the chemical potential of X(H₂O)₁₂, less that of (H₂O)₁₂ at a twelfth of the liquid's concentration. One minimum so stands for the liquid's many arrangements. Bound waters may come off as it relaxes, which leaves more than 12 outer ones, and those further ones are subtracted at water's own chemical potential. The solute's conformation isn't searched again among the waters, so it may keep an inner hydrogen bond that they would really open. A free ligand, or an ion with only water's ligands, usually has the mean of two or three independent searches. Any CCSD(T) value with outer waters is ωB97M-V's, plus what CCSD(T) changes in the reaction without them, in which each proton is for this counted as H₃O⁺ less H₂O. There is none if a species has another form among the waters.", "free_energies": "All methods share the terms for nuclear motion: a rigid rotor with B3LYP-D4's unscaled harmonic vibrations, from differences of its forces, with Grimme's free-rotor entropy for modes under about 100 cm⁻¹. Small imaginary wavenumbers, which waters' nearly free turns often give, count as real. The terms include the spin's multiplicity and the symmetry number, which for a complex and its clusters is that of its donors on the nearest ideal polyhedron, halved if it's chiral and its ligand isn't. A linear complex has the whole molecule's, if that is larger. Other forms, conformers and orbital degeneracy aren't counted. Solutes are at 1 mol/L, and water is the pure liquid.", "stand_ins": "So it searched again, with a closed-shell element standing in for the centre, for the forms and outer waters of [Ce(H₂PO₄)(H₂O)₈]³⁺, and for the forms and outer waters of [Ce(H₂PO₄)(H₂O)₇]²⁺. DFT relaxed both results with the real element, and the second was taken if it was clearly lower or a new form.", "energies": "Final energies are single points by PySCF, in the def2-TZVPD basis with density fitting, in SMD's continuum of water at 25 °C, with SMD18's radii for Br and I and at least 2 Å for each metal. Elements past Kr have def2's scalar-relativistic core potentials, and there is no other relativity, no spin–orbit coupling and no counterpoise correction. The second continuum is C-PCM, with 1.2 times the van der Waals radii (1.32 Å for H, and at least 2.4 Å for metals) and no surface tensions. The values in a vacuum are on the same structures. There most ions with two or more negative charges don't bind their last electrons, which only the basis holds in. Ce has def2-TZVP, with no diffuse functions. Open shells are unrestricted. Several fillings of the centre's open shell were tried where its levels lie close. ", "water": "With outer waters, a water molecule's chemical potential is the step from (H₂O)₁₂ to (H₂O)₁₃, by the means of about 16 searches of each. Without them, it's that of one molecule in the continuum, at 55.34 mol/L.", "protons": "With outer waters, the proton's chemical potential is calculated, as the step from (H₂O)₁₂ to H⁺(H₂O)₁₂. Without them it isn't calculated: its hydration free energy is −1112.5 kJ/mol, which Tissandier and colleagues derived from measurements (as given by Kelly, Cramer and Truhlar, J. Phys. Chem. B 111, 408).", "electrons": "The electron is at the standard hydrogen electrode, with H₂ gas at 1 bar calculated in the same method.", "properties": "Charges, spins and Wiberg's bond orders are of ωB97M-V's orbitals in SMD, in intrinsic atomic orbitals that are built on the free atoms' Hartree–Fock orbitals. The frontier levels are that calculation's too, where the lowest empty one is often a diffuse state, and the dipole is about the centre of mass.", "tests": "Of 464 species that were searched again with twice the starts, 13 came out over 14 kJ/mol lower with outer waters, which is 2.5 powers of ten in a constant, and 13 as much higher. The largest fall was 25 kJ/mol. Of 925 searches of outer waters on ions that had several, 1 ended over 25 kJ/mol above their middle one, or the lower of two. Such a stray is left out, but wouldn't be noticed in a complex with a ligand, which nearly always has only one. In 189 reactions with no outer waters, ωB97M-V/def2-QZVPPD was 2.9 kJ/mol from the main method on average (4.2% of their free energies' mean size). In 189 reactions with no outer waters, ωB97M-V by Psi4 was 0.9 kJ/mol from the main method on average (1.3% of their free energies' mean size).", "runs": "The runs below include those on rival forms, whose warnings needn't apply to the forms that are used."}, "results": [{"model": "with 12 outer waters", "equation": "[Ce(H₂PO₄)(H₂O)₈]³⁺ + e⁻ ⇌ [Ce(H₂PO₄)(H₂O)₇]²⁺ + H₂O", "known_error": "Against 76 potentials that were measured, or follow from measured constants, ωB97M-V's values with 12 outer waters were 0.20 V off on average (34% of their mean size), with a mean error of +0.12. The other methods' average misses were: PBE0-D3(BJ) 0.19, r²SCAN-D4 0.31, CCSD(T) 0.08 (on 12). Between like-charged cases that differ only in the ion or the ligand, the 104 changes were off by 35% of their measured mean size, and 96% of the 83 of 0.2 V or more had the right sign. Within one oxidation state, the 46 changes were off by 14% of their measured mean size, and 100% of the 35 of 0.2 V or more had the right sign. The check of ωB97M-V, whose marks were 0.3 V, 50% and 85%, was passed. For the 11 with this case's charges, the mean error was +0.10, with a standard deviation of 0.11. For the 3 with this ion, the mean error was +0.38. For the 2 with this ligand, the mean error was −0.11.", "scatter": "Independent searches of one solute's outer waters scatter by about 6 kJ/mol, which here is a standard deviation of about 0.08 in the value.", "standard potential against the hydrogen electrode, in V": {"ωB97M-V": 2.11, "PBE0-D3(BJ)": 2.29, "r²SCAN-D4": 1.14}, "agreement": "The 3 methods agree in sign, and span 1.15, or 55% of ωB97M-V's value. They share the structures and the model of the water, whose errors aren't in that spread."}, {"model": "with no outer waters", "equation": "[Ce(H₂PO₄)(H₂O)₈]³⁺ + e⁻ ⇌ [Ce(H₂PO₄)(H₂O)₇]²⁺ + H₂O", "known_error": "Against 76 potentials that were measured, or follow from measured constants, ωB97M-V's values with no outer waters were 0.47 V off on average (83% of their mean size), with a mean error of +0.43. The other methods' average misses were: PBE0-D3(BJ) 0.36, r²SCAN-D4 0.27, LC-ωPBE-D3(BJ) 0.44, CCSD(T) 0.29 (on 12). Between like-charged cases that differ only in the ion or the ligand, the 104 changes were off by 29% of their measured mean size, and 99% of the 83 of 0.2 V or more had the right sign. Within one oxidation state, the 46 changes were off by 18% of their measured mean size, and 100% of the 35 of 0.2 V or more had the right sign. The check of ωB97M-V, whose marks were 0.3 V, 50% and 85%, was missed. For the 11 with this case's charges, the mean error was +0.71, with a standard deviation of 0.29. For the 3 with this ion, the mean error was +0.79. For the 2 with this ligand, the mean error was +0.31.", "standard potential against the hydrogen electrode, in V": {"ωB97M-V": 2.53, "PBE0-D3(BJ)": 2.43, "r²SCAN-D4": 1.36, "LC-ωPBE-D3(BJ)": 2.92}, "agreement": "The 4 methods agree in sign, and span 1.56, or 62% of ωB97M-V's value. They share the structures and the model of the water, whose errors aren't in that spread.", "in_another_continuum": {"ωB97M-V in C-PCM": 2.66}}], "free_energy's_parts_kJ_per_mol, with H₂ as the reductant": {"ωB97M-V energy in a vacuum": 244.9, "ωB97M-V SMD solvation": 694.5, "the protons' cited hydration": -1112.5, "B3LYP-D4 nuclear motion, with spin and symmetry": -70.9, "total with no outer waters": -243.9, "ωB97M-V change to the model with outer waters": 40.0, "total with 12 outer waters": -204.0}, "species": [{"species": "[Ce(H₂PO₄)(H₂O)₈]³⁺", "spin": "singlet", "coordination_number": 9, "shape": "tricapped trigonal prismatic", "bonds_to_the_centre": [{"donor": "phosphoryl O of H₂PO₄", "B3LYP-D4_lengths_Å": [2.204], "ωB97M-V_bond_orders": [0.88]}, {"donor": "H₂O", "B3LYP-D4_lengths_Å": [2.453, 2.453, 2.467, 2.489, 2.491, 2.495, 2.5, 2.524], "ωB97M-V_bond_orders": [0.44, 0.46, 0.42, 0.4, 0.4, 0.41, 0.4, 0.38]}], "ωB97M-V_charges_e": {"Ce": 1.5, "H₂PO₄": -0.34, "H₂O, on average": 0.23}, "the_ligands'_movable_protons_are_on": {"phosphoryl O": 2}, "most_positive_proton": {"on": "O", "ωB97M-V_charge_e": 0.448, "B3LYP-D4_bond_length_Å": 0.974}, "ωB97M-V_levels_eV": {"highest filled": -11.422, "lowest empty": -3.204}, "ωB97M-V_dipole_D": 24.53, "ωB97M-V_SMD_solvation_energy_kJ_per_mol": -1879.8, "B3LYP-D4_zero_point_energy_kJ_per_mol": 616.9, "symmetry_number": 1, "searched": {"relaxations by the learned potential": 880, "constitutions ranked by DFT": 86, "forms that DFT began to relax": 21}, "other_forms": [{"form": "[Ce(H₃PO₄)(OH)(H₂O)₆]³⁺", "spin": "singlet", "shape": "square antiprismatic", "donors": {"phosphoryl O of H₃PO₄": 1, "H₂O": 6, "OH": 1}, "the_ligands'_movable_protons_are_on": {"phosphoryl O": 3}, "free_energy_above_it_with_no_outer_waters_kJ_per_mol": {"ωB97M-V": -2.8, "PBE0-D3(BJ)": -9.6, "r²SCAN-D4": 3.1, "LC-ωPBE-D3(BJ)": -18.5}}, {"form": "[Ce(H₂PO₄)(H₂O)₇]³⁺", "spin": "singlet", "shape": "square antiprismatic", "donors": {"phosphoryl O of H₂PO₄": 1, "H₂O": 7}, "the_ligands'_movable_protons_are_on": {"phosphoryl O": 2}, "free_energy_above_it_with_no_outer_waters_kJ_per_mol": {"ωB97M-V": -2.2, "PBE0-D3(BJ)": -9.1, "r²SCAN-D4": -1.4, "LC-ωPBE-D3(BJ)": -11.4}}], "B3LYP-D4_harmonic_wavenumbers_cm⁻¹": "34 42 52 72 88 93 103 115 117 126 129 134 146 153 155 160 168 172 179 183 192 202 212 217 218 228 235 238 257 258 260 269 276 281 306 324 345 358 374 377 387 401 415 419 421 463 473 493 503 524 550 561 564 574 576 685 696 809 853 909 968 1011 1035 1197 1540 1559 1570 1572 1574 1577 1578 1586 3299 3619 3726 3727 3730 3733 3736 3736 3738 3740 3780 3791 3811 3813 3816 3819 3820 3820", "B3LYP-D4_atoms_Å": "Ce 0.000 0.000 0.000; O -1.471 1.579 -0.452; P -2.900 2.041 -0.118; O -3.156 3.463 -0.755; O -3.777 0.984 -0.931; O -3.210 2.092 1.332; O -0.420 0.122 -2.486; O -0.087 -2.084 1.361; O 1.690 1.291 -1.222; O 0.732 1.951 1.360; O 2.204 -0.405 1.110; O -2.050 -1.340 -0.477; O -1.326 0.271 2.046; O 1.117 -1.784 -1.288; H -3.037 3.532 -1.720; H -4.740 1.038 -0.794; H -1.275 0.546 -2.666; H -0.439 -0.727 -2.957; H -0.809 -2.697 1.143; H 0.715 -2.625 1.447; H 1.640 1.176 -2.186; H 2.620 1.165 -0.969; H 1.678 2.173 1.354; H 0.475 1.885 2.295; H 2.223 -0.243 2.068; H 2.611 -1.276 0.974; H -1.925 -1.985 -1.193; H -2.803 -0.778 -0.751; H -1.679 -0.546 2.434; H -2.075 0.921 1.991; H 1.544 -2.492 -0.779; H 1.766 -1.499 -1.954", "forms_compared_with_outer_waters": {"about": "Each is from its own search, and as DFT left it. Their free energies are by ωB97M-V and the learned potential's vibrations, and are unsure by about 10 kJ/mol. ", "forms": [{"form": "[Ce(H₂PO₄)(H₂O)₈]³⁺", "spin": "singlet", "shape": "tricapped trigonal prismatic", "donors": {"phosphoryl O of H₂PO₄": 1, "H₂O": 8}, "the_ligands'_movable_protons_are_on": {"phosphoryl O": 2}, "free_energy_kJ_per_mol": 0}, {"form": "[Ce(H₃PO₄)(OH)(H₂O)₅]³⁺", "spin": "singlet", "shape": "capped octahedral", "donors": {"phosphoryl O of H₃PO₄": 1, "H₂O": 5, "OH": 1}, "the_ligands'_movable_protons_are_on": {"phosphoryl O": 3}, "free_energy_kJ_per_mol": 0}]}, "its_clusters_with_outer_waters": [{"hydrogen_bonds_given_to_the_outer_waters": 14, "hydrogen_bonds_taken_from_them": 3, "ωB97M-V_charge_on_them_e": 0.9, "B3LYP-D4_bonds_to_the_centre_Å": {"phosphoryl O of H₂PO₄": [2.162], "H₂O": [2.408, 2.46, 2.486, 2.491, 2.506, 2.513, 2.546, 2.587]}, "ωB97M-V_chemical_potential_less_that_with_no_outer_waters_kJ_per_mol": -55.5}], "the_first_cluster's_B3LYP-D4_atoms_Å": "Ce 0.000 0.000 0.000; O -1.815 1.151 -0.234; P -2.797 2.247 0.253; O -1.946 3.588 0.281; O -3.882 2.383 -0.881; O -3.394 1.994 1.585; O -0.744 0.099 -2.476; O 0.467 -2.150 1.283; O 1.283 1.678 -1.321; O 0.297 2.063 1.356; O 2.192 -0.011 1.118; O -1.693 -1.787 -0.504; O -1.249 -0.150 2.167; O 1.334 -1.458 -1.376; H -1.415 3.753 -0.564; H -3.464 2.316 -1.803; H -1.398 0.824 -2.660; H -0.008 0.260 -3.090; H 0.364 -2.951 0.719; H 1.387 -2.145 1.588; H 1.560 1.323 -2.202; H 2.094 2.123 -0.968; H 1.206 2.401 1.546; H -0.256 2.827 1.111; H 2.560 0.846 1.448; H 2.914 -0.440 0.592; H -1.266 -2.658 -0.711; H -2.260 -1.562 -1.259; H -1.798 -0.978 2.221; H -1.896 0.578 2.241; H 2.295 -1.505 -1.136; H 1.281 -1.636 -2.350; O -2.863 -2.308 1.992; H -2.613 -2.303 1.044; H -2.508 -3.140 2.342; O 1.299 -1.932 -4.035; H 0.342 -2.141 -4.182; H 1.806 -2.699 -4.341; O -3.392 2.377 -5.601; H -3.616 1.517 -5.992; H -2.764 2.772 -6.226; O -2.442 2.157 -3.052; H -1.782 2.867 -2.889; H -2.760 2.251 -3.985; O 3.890 -1.189 -0.602; H 4.258 -0.538 -1.253; H 4.566 -1.866 -0.452; O 2.058 0.668 -3.741; H 1.866 -0.260 -4.016; H 1.970 1.215 -4.537; O 2.914 2.498 1.767; H 3.438 2.837 2.508; H 3.375 2.743 0.929; O -0.498 3.741 -1.896; H 0.198 3.061 -1.723; H -0.035 4.558 -2.132; O 3.702 2.828 -0.776; H 3.821 3.684 -1.214; H 4.144 2.158 -1.354; O -1.398 -2.204 -3.949; H -1.930 -1.975 -4.727; H -1.370 -1.386 -3.406; O 4.479 0.765 -2.384; H 3.698 0.723 -2.987; H 5.263 0.761 -2.953; O -0.270 -4.064 -0.566; H -0.691 -4.913 -0.354; H 0.333 -4.247 -1.304"}, {"species": "[Ce(H₂PO₄)(H₂O)₇]²⁺", "spin": "doublet", "spins_tried": ["doublet"], "ωB97M-V_⟨S²⟩": 0.75, "coordination_number": 8, "shape": "square antiprismatic", "bonds_to_the_centre": [{"donor": "phosphoryl O of H₂PO₄", "B3LYP-D4_lengths_Å": [2.389], "ωB97M-V_bond_orders": [0.51]}, {"donor": "H₂O", "B3LYP-D4_lengths_Å": [2.569, 2.571, 2.58, 2.591, 2.598, 2.601, 2.662], "ωB97M-V_bond_orders": [0.31, 0.32, 0.3, 0.3, 0.29, 0.29, 0.25]}], "ωB97M-V_charges_e": {"Ce": 1.54, "H₂PO₄": -0.71, "H₂O, on average": 0.17}, "ωB97M-V_spin_on_the_centre": 1.01, "the_ligands'_movable_protons_are_on": {"phosphoryl O": 2}, "most_positive_proton": {"on": "O", "ωB97M-V_charge_e": 0.436, "B3LYP-D4_bond_length_Å": 0.972}, "ωB97M-V_levels_eV": {"highest filled": -9.189, "lowest empty": 0.209}, "ωB97M-V_dipole_D": 30.79, "ωB97M-V_SMD_solvation_energy_kJ_per_mol": -1154.5, "B3LYP-D4_zero_point_energy_kJ_per_mol": 539.9, "symmetry_number": 1, "searched": {"relaxations by the learned potential": 1320, "constitutions ranked by DFT": 151, "forms that DFT began to relax": 31}, "other_forms": [{"form": "[Ce(H₂PO₄)(H₂O)₈]²⁺", "spin": "doublet", "shape": "capped square antiprismatic", "donors": {"phosphoryl O of H₂PO₄": 1, "H₂O": 8}, "the_ligands'_movable_protons_are_on": {"phosphoryl O": 2}, "free_energy_above_it_with_no_outer_waters_kJ_per_mol": {"ωB97M-V": 6.8, "PBE0-D3(BJ)": 12.4, "r²SCAN-D4": 2.3, "LC-ωPBE-D3(BJ)": 13.3}}, {"form": "[Ce(H₂PO₄)(H₂O)₆]²⁺", "spin": "doublet", "shape": "capped trigonal prismatic", "donors": {"phosphoryl O of H₂PO₄": 1, "H₂O": 6}, "the_ligands'_movable_protons_are_on": {"phosphoryl O": 2}, "free_energy_above_it_with_no_outer_waters_kJ_per_mol": {"ωB97M-V": 2.5, "PBE0-D3(BJ)": -0.6, "r²SCAN-D4": 2.0, "LC-ωPBE-D3(BJ)": -1.3}}], "B3LYP-D4_harmonic_wavenumbers_cm⁻¹": "33 51 65 67 68 74 78 86 89 92 101 103 105 121 124 126 133 137 150 170 186 194 215 218 226 233 240 246 254 259 266 275 276 279 283 289 300 366 378 383 387 388 390 393 429 447 469 487 494 501 748 754 796 865 1005 1060 1161 1239 1558 1560 1565 1567 1569 1575 1591 3322 3520 3746 3753 3755 3756 3756 3758 3759 3808 3822 3833 3835 3836 3837 3839", "B3LYP-D4_atoms_Å": "Ce 0.000 0.000 0.000; O -0.576 -2.099 -0.985; P -1.015 -3.469 -0.511; O 0.168 -3.894 0.516; O -2.314 -3.299 0.402; O -1.265 -4.540 -1.508; O -0.045 1.417 2.177; O 0.940 -1.560 1.815; O 0.174 0.381 -2.556; O 2.390 -0.697 -0.677; O -2.001 1.499 -0.590; O -2.085 -0.789 1.454; O 1.264 2.231 -0.432; H -1.931 -0.776 2.413; H 0.754 -2.481 1.526; H 3.066 -0.725 0.019; H -0.392 0.974 2.968; H -0.449 -0.130 -3.097; H -1.850 2.190 -1.255; H 1.021 2.975 0.142; H -2.887 -0.258 1.315; H 0.076 -4.784 0.898; H 0.092 1.298 -2.865; H -2.443 1.944 0.151; H 2.232 2.173 -0.379; H 0.805 1.799 2.450; H 2.796 -0.220 -1.418; H 0.524 -1.470 2.686; H -2.321 -2.428 0.878", "forms_compared_with_outer_waters": {"about": "Each is from its own search, and as DFT left it. Their free energies are by ωB97M-V and the learned potential's vibrations, and are unsure by about 10 kJ/mol. ", "forms": [{"form": "[Ce(H₂PO₄)(H₂O)₇]²⁺", "spin": "doublet", "shape": "square antiprismatic", "donors": {"phosphoryl O of H₂PO₄": 1, "H₂O": 7}, "the_ligands'_movable_protons_are_on": {"phosphoryl O": 2}, "free_energy_kJ_per_mol": 0}, {"form": "[Ce(H₂PO₄)(H₂O)₈]²⁺", "spin": "doublet", "shape": "capped square antiprismatic", "donors": {"phosphoryl O of H₂PO₄": 1, "H₂O": 8}, "the_ligands'_movable_protons_are_on": {"phosphoryl O": 2}, "free_energy_kJ_per_mol": 21}]}, "its_clusters_with_outer_waters": [{"hydrogen_bonds_given_to_the_outer_waters": 13, "hydrogen_bonds_taken_from_them": 5, "ωB97M-V_charge_on_them_e": 0.59, "B3LYP-D4_bonds_to_the_centre_Å": {"phosphoryl O of H₂PO₄": [2.413], "H₂O": [2.553, 2.557, 2.584, 2.602, 2.611, 2.621, 2.633]}, "ωB97M-V_chemical_potential_less_that_with_no_outer_waters_kJ_per_mol": -31.7}], "the_first_cluster's_B3LYP-D4_atoms_Å": "Ce 0.000 0.000 0.000; O -0.787 -1.953 -1.180; P -1.565 -3.206 -0.848; O -0.653 -3.990 0.205; O -2.884 -2.790 -0.041; O -1.983 -4.090 -1.979; O 0.327 1.022 2.391; O 0.679 -1.923 1.542; O -0.228 0.638 -2.513; O 2.228 -0.960 -0.892; O -1.532 2.111 -0.114; O -2.215 -0.606 1.288; O 1.621 1.971 -0.100; H -2.090 -0.562 2.267; H 0.283 -2.758 1.217; H 3.008 -0.707 -0.375; H -0.385 0.706 2.993; H -1.022 0.227 -2.946; H -1.387 2.607 -0.950; H 1.291 2.770 0.349; H -2.935 0.028 1.052; H -1.042 -4.836 0.585; H -0.347 1.610 -2.609; H -2.490 1.873 -0.078; H 2.086 2.263 -0.925; H 0.216 1.998 2.307; H 2.399 -0.643 -1.812; H 0.634 -1.954 2.525; H -2.696 -2.027 0.585; O 2.988 2.578 -2.369; H 2.626 3.295 -2.911; H 2.811 1.754 -2.880; O 0.691 -1.835 4.302; H 0.952 -2.588 4.852; H 1.429 -1.175 4.346; O -0.713 3.348 -2.454; H -1.287 3.777 -3.108; H 0.031 3.957 -2.322; O 2.473 0.175 3.910; H 2.645 0.810 4.622; H 1.783 0.600 3.345; O -1.658 -6.218 1.186; H -2.452 -6.054 1.720; H -1.044 -6.667 1.789; O -1.532 -0.350 3.899; H -2.057 -0.078 4.665; H -0.838 -0.971 4.226; O 2.267 0.134 -3.385; H 2.393 -0.309 -4.238; H 1.291 0.256 -3.262; O -4.015 1.061 0.119; H -4.850 1.424 0.450; H -4.241 0.403 -0.596; O -0.011 3.604 1.583; H -0.762 3.274 1.038; H -0.320 4.402 2.036; O -1.963 -2.989 -4.442; H -1.944 -3.434 -3.554; H -1.080 -3.131 -4.816; O -4.359 -0.865 -1.718; H -3.692 -0.704 -2.427; H -3.995 -1.615 -1.210; O -2.426 -0.452 -3.667; H -2.746 0.058 -4.427; H -2.233 -1.365 -4.017"}], "run_times": ["a search by a learned potential (OrbMol-v2, with a cheap continuum), with single points by B3LYP-D4 in C-PCM water in PySCF, 2 runs (32 atoms): 783 to 1,316 s each on 16 vCPUs (AMD EPYC).", "relaxation of the likeliest forms by B3LYP-D4 in C-PCM water, in PySCF, 10 runs (26 to 35 atoms): 345 to 5,000 s each on 16 vCPUs (AMD EPYC, Intel Xeon).", "a search by a learned potential (OrbMol-v2, with a cheap continuum), with single points and forces by B3LYP-D4 in C-PCM water in PySCF, 4 runs (32 to 35 atoms): 991 to 2,517 s each on 16 vCPUs (AMD EPYC).", "a search by a learned potential (OrbMol-v2, with a cheap continuum and a closed-shell stand-in for the centre), with single points and forces by B3LYP-D4 in C-PCM water in PySCF, 3 runs (32 to 35 atoms): 1,721 to 3,450 s each on 16 vCPUs (AMD EPYC, Intel Xeon).", "a search by a learned potential (OrbMol-v2, with a cheap continuum), with single points by B3LYP-D4 in C-PCM water in PySCF (3 atoms): 18 s on 8 vCPUs (AMD EPYC).", "relaxation of the likeliest forms by B3LYP-D4 in C-PCM water, in PySCF (3 atoms): 17 s on 4 vCPUs (AMD EPYC).", "vibrations by B3LYP-D4 in C-PCM water, in PySCF, 2 runs (2 to 3 atoms): 5 to 7 s each on 4 vCPUs (AMD EPYC).", "def2-TZVPD single points in PySCF, in four functionals in SMD water, and in ωB97M-V also in C-PCM and a vacuum, 2 runs (2 to 3 atoms): 5 to 11 s each on 4 vCPUs (AMD EPYC).", "def2-TZVPD single points in PySCF, in four functionals in SMD water, and in ωB97M-V also in C-PCM and a vacuum, 17 runs (23 to 35 atoms): 923 to 2,137 s each on 8 vCPUs (AMD EPYC, Intel Xeon).", "vibrations by B3LYP-D4 in C-PCM water, in PySCF, 7 runs (26 to 32 atoms): 895 to 1,882 s each on 32 vCPUs (AMD EPYC, Intel Xeon).", "a search of outer waters by a learned potential (OrbMol-v2, with a cheap continuum), 4 runs (65 to 68 atoms): 1,108 to 1,923 s each on 32 vCPUs (AMD EPYC, Intel Xeon).", "relaxation with outer waters by B3LYP-D4 in C-PCM water, in PySCF, 8 runs (65 to 68 atoms): 1,771 to 6,016 s each on 32 vCPUs (AMD EPYC, Intel Xeon).", "a search of outer waters by a learned potential (OrbMol-v2, with a cheap continuum), with a closed-shell stand-in for the centre, 4 runs (65 to 68 atoms): 1,282 to 2,478 s each on 32 vCPUs (AMD EPYC, Intel Xeon).", "def2-TZVPD single points in PySCF, in three functionals in SMD water, 2 runs (68 atoms): 1,396 to 1,740 s each on 60 vCPUs (Intel Xeon).", "def2-TZVPD single points in PySCF, in three functionals in SMD water, 2 runs (65 atoms): 1,584 to 2,180 s each on 32 vCPUs (AMD EPYC).", "vibrations with outer waters by B3LYP-D4 in C-PCM water, in PySCF, 12 runs (65 to 68 atoms): 2,800 to 9,435 s each on 32 vCPUs (AMD EPYC, Intel Xeon).", "a search by a learned potential (OrbMol-v2, with a cheap continuum and a closed-shell stand-in for the centre), with single points by B3LYP-D4 in C-PCM water in PySCF (32 atoms): 1,985 s on 16 vCPUs (AMD EPYC).", "relaxation by B3LYP-D4 in C-PCM water, in PySCF (2 atoms): 17 s on 4 vCPUs (AMD EPYC)."]}